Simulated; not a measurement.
{"material": "amorphous SiO₂/largely crystalline HfO₂ with an oxide layer of 75% Ac and 25% Ga", "family": "dipole layers between amorphous silica and largely crystalline hafnia", "design": {"dopant": "Ac", "codopant": "Ga", "share": 25}, "added_cations_1e14_per_cm2": {"Ac": 5.44, "Ga": 1.81}, "method": "Learned potentials made this structure. NEP89 quenched the two films, and PET-MAD relaxed them, and then, with every mass set to 25 u, melted the middle of the stack at 5000 K, held it at 3200 K for 4.5 ps, cooled it to 1400 K in 9 ps and then to 100 K, and relaxed it. r²SCAN at 500 eV (PAW, Γ point, dipole correction) then relaxed it for up to 12 steps, towards 0.12 eV/Å. Atoms tagged 0 stayed where the potentials put them, and those tagged 2 moved as one body. The undoped stacks' and crystalline oxides' values were calculated beforehand in the DFT code, with the same PAW files. A threshold shift is the vacuum step of a blank, which is the same stack with a layer of HfO₂, less this stack's.", "check_against_measurements": "This method missed its check: for six elements, differences between mean shifts were 0.32 V off, where 0.25 was allowed and predicting no change gives 0.44. That supports a large change's direction, and not its size. The other quantities are unchecked. No measured shift was compared for Ac. No measured shift was compared for Ga.", "limits": "There is no silicon channel, gate metal or fixed charge, and the layer was put at the interface by hand. The potentials have no explicit long-range electrostatics. PET-MAD's energies favour large dipoles more than r²SCAN's do, so it probably exaggerates differences between layers. The slab's free faces can set its gap. The melt's height is fixed by an assumed volume for each oxide, which the added thickness mostly repeats.", "note": "This is one small glass. Its step scatters from glass to glass by 0.6 to 1.2 V, depending on the layer, so only the mean of many is a prediction. A state's shares are as the DFT code divides it among the atoms, and another division would give other shares.", "zero_of_the_shifts": "The blank only adds HfO₂ to HfO₂, which should shift nothing, yet its vacuum step lies 0.26 ± 0.05 V from that of the stack with no layer, for an unknown cause. So the zero of these shifts is unsure by about that much, and those from the blank were mostly more negative than the measured ones.", "threshold_shift_of_all_cells_V": {"mean": -0.491, "standard_error": 0.072, "cells": 126, "mean_from_the_stack_with_no_layer": -0.238}, "r2SCAN": {"vacuum_step_hafnia_less_silica_eV": -1.712, "slab_gap_eV": 4.253, "highest_filled_state_shares": {"Si": 0.02, "O": 0.95, "Hf": 0.0, "Ac": 0.02, "Ga": 0.01}, "lowest_empty_state_shares": {"Si": 0.0, "O": 0.4, "Hf": 0.59, "Ac": 0.01, "Ga": 0.0}, "threshold_shift_V": -0.072, "largest_force_left_eV_per_angstrom": 0.079, "dopants": {"Ac": {"effective_coordination_number": 6.15, "oxygen_bond_angstrom": 2.583, "share_of_its_oxygens_on_Si": 0.59, "share_of_its_oxygens_on_Hf": 0.41}, "Ga": {"effective_coordination_number": 3.94, "oxygen_bond_angstrom": 1.848, "share_of_its_oxygens_on_Si": 0.43, "share_of_its_oxygens_on_Hf": 0.29}}, "Si_O_Si_bridges": 40, "oxygens_on_one_Si": 16, "O_O_bonds": 0}, "structure_from_the_learned_potentials": {"cell_angstrom": [10.5, 10.5, 30.0], "elements": "Si Si Si O O Si O Si O O O O O Si O Si O Si O O O Si O O Si O O O O O Si Si Si O Si Si O Si O O O O Si O Si O O O O O Si Si O O O Si Si O O O Si O O Si O O O O O O O O O O Hf O Hf Hf Hf O O Hf O O O O O O Hf Hf O Hf Hf O O Hf Hf O O Hf Hf Hf O O O Hf O Hf O Hf Hf O O O O O Hf O O Hf O O O O O O O O O O Hf O O O O O Hf O O Hf O O O Hf O O O O O O Ac O Ac O O Ac Ga O O Ac O Ga Ac Ac", "tags": "01111111100001010101110111110010001100111110011111000000000100001001011121112222112112211221212212122121211122121112112211112121121122212122222111111111111111111111", "positions_angstrom": [[6.223, 4.49, 6.747], [6.28, 4.216, 9.851], [8.503, 2.522, 10.952], [4.432, 1.062, 16.958], [5.524, 9.115, 17.434], [1.818, 4.723, 11.126], [1.092, 4.821, 9.679], [0.998, 4.976, 14.015], [0.794, 4.705, 12.394], [4.187, 0.811, 6.096], [7.568, 8.087, 6.198], [6.368, 3.982, 8.275], [7.666, 4.291, 5.999], [5.97, 7.59, 17.075], [9.73, 7.758, 7.679], [4.687, 1.843, 14.117], [4.166, 2.169, 8.29], [7.478, 9.032, 12.086], [9.373, 4.705, 7.933], [5.416, 0.43, 14.12], [2.873, 8.493, 10.795], [3.648, 7.355, 11.608], [4.89, 8.663, 6.551], [10.081, 4.532, 14.691], [7.432, 7.248, 14.389], [6.888, 5.664, 10.021], [7.665, 7.744, 11.103], [6.705, 10.039, 11.032], [3.679, 10.112, 8.39], [10.27, 10.38, 7.407], [7.4, 0.013, 9.606], [9.988, 9.17, 8.42], [6.169, 7.696, 7.007], [6.127, 0.39, 8.572], [6.5, 7.201, 10.117], [4.109, 2.757, 11.209], [9.416, 6.224, 5.65], [9.2, 7.764, 6.144], [9.663, 3.391, 10.258], [2.935, 5.859, 11.431], [3.836, 7.574, 13.202], [9.058, 7.354, 14.137], [1.345, 9.032, 10.655], [8.571, 9.499, 9.098], [10.389, 3.931, 8.946], [5.087, 7.273, 10.881], [8.298, 1.299, 9.944], [7.095, 3.304, 10.912], [1.229, 0.014, 11.275], [6.733, 8.402, 13.44], [9.216, 4.729, 6.303], [3.746, 9.859, 6.77], [6.428, 7.874, 8.63], [5.076, 3.48, 6.141], [2.205, 9.547, 6.229], [0.645, 10.102, 6.073], [0.906, 2.618, 6.404], [0.977, 9.071, 9.041], [0.717, 1.18, 5.602], [4.768, 3.975, 10.382], [3.995, 2.358, 6.67], [5.842, 6.102, 6.709], [2.51, 2.918, 6.278], [4.596, 0.791, 9.053], [4.342, 1.257, 10.601], [0.59, 2.769, 8.024], [10.373, 3.712, 5.727], [0.438, 7.967, 11.501], [10.183, 8.895, 5.378], [0.755, 9.551, 14.121], [4.685, 2.767, 12.737], [4.737, 7.058, 16.144], [9.715, 4.673, 22.799], [6.079, 1.287, 18.805], [8.129, 4.548, 19.137], [1.014, 4.875, 17.178], [0.966, 0.538, 23.092], [6.215, 8.446, 24.189], [2.711, 3.2, 24.192], [6.215, 9.92, 22.8], [4.466, 0.735, 20.837], [9.577, 1.758, 20.422], [6.215, 1.948, 22.607], [0.974, 1.08, 21.018], [4.763, 8.656, 20.238], [4.463, 1.903, 24.565], [0.965, 1.908, 24.565], [10.122, 0.768, 18.786], [4.502, 10.314, 18.803], [9.715, 3.202, 24.192], [2.716, 9.923, 22.806], [9.665, 7.395, 20.515], [6.212, 3.198, 24.191], [10.049, 1.465, 15.184], [0.965, 7.156, 24.565], [9.718, 8.45, 24.194], [6.366, 7.452, 20.461], [2.715, 1.95, 22.606], [9.988, 3.559, 19.331], [4.465, 0.536, 23.091], [4.463, 5.784, 23.085], [0.915, 4.986, 19.129], [6.218, 7.196, 22.603], [4.553, 6.129, 20.852], [7.961, 1.903, 24.563], [1.062, 9.962, 18.478], [8.854, 9.692, 12.561], [2.79, 1.957, 20.579], [7.966, 7.153, 24.558], [0.964, 5.789, 23.089], [6.256, 2.213, 20.578], [0.961, 4.35, 24.618], [7.893, 0.797, 20.988], [2.742, 6.154, 19.012], [6.305, 6.74, 18.452], [4.464, 4.344, 24.613], [4.196, 4.687, 19.407], [0.856, 6.028, 20.935], [9.721, 1.952, 22.608], [2.716, 8.448, 24.192], [2.911, 8.911, 18.64], [4.415, 3.275, 20.815], [7.897, 5.916, 20.807], [8.003, 3.226, 20.605], [7.963, 4.346, 24.614], [2.354, 3.577, 19.413], [9.717, 9.923, 22.805], [8.032, 8.483, 20.322], [4.202, 3.927, 17.433], [6.214, 4.67, 22.8], [2.881, 7.654, 20.279], [6.118, 3.924, 19.13], [4.466, 7.151, 24.558], [2.714, 7.2, 22.605], [9.726, 7.202, 22.606], [0.806, 8.516, 20.017], [7.964, 5.785, 23.087], [7.292, 7.595, 16.038], [2.712, 4.672, 22.803], [7.965, 0.534, 23.092], [4.467, 9.593, 24.616], [7.964, 9.595, 24.617], [0.967, 9.598, 24.622], [5.745, 2.675, 17.297], [1.342, 6.48, 14.486], [6.818, 5.764, 14.221], [10.39, 8.987, 17.04], [7.675, 3.574, 17.138], [8.966, 2.264, 12.468], [9.588, 6.156, 18.809], [3.842, 9.57, 15.266], [2.522, 3.197, 11.287], [4.306, 5.534, 14.414], [5.502, 2.885, 15.151], [3.109, 1.473, 14.432], [10.182, 6.679, 16.286], [0.145, 10.294, 15.7], [1.772, 0.132, 16.565], [2.673, 0.893, 18.892], [2.176, 2.575, 16.655], [2.229, 4.023, 14.502], [10.171, 8.484, 13.05], [0.865, 1.48, 12.908], [8.246, 3.137, 14.689]]}, "structure_after_r2SCAN": {"cell_angstrom": [10.5, 10.5, 30.0], "elements": "Si Si Si O O Si O Si O O O O O Si O Si O Si O O O Si O O Si O O O O O Si Si Si O Si Si O Si O O O O Si O Si O O O O O Si Si O O O Si Si O O O Si O O Si O O O O O O O O O O Hf O Hf Hf Hf O O Hf O O O O O O Hf Hf O Hf Hf O O Hf Hf O O Hf Hf Hf O O O Hf O Hf O Hf Hf O O O O O Hf O O Hf O O O O O O O O O O Hf O O O O O Hf O O Hf O O O Hf O O O O O O Ac O Ac O O Ac Ga O O Ac O Ga Ac Ac", "tags": "01111111100001010101110111110010001100111110011111000000000100001001011121112222112112211221212212122121211122121112112211112121121122212122222111111111111111111111", "positions_angstrom": [[6.223, 4.49, 6.747], [6.274, 4.248, 9.839], [8.472, 2.519, 10.896], [4.271, 1.098, 16.767], [5.399, 9.134, 17.248], [1.768, 4.76, 11.039], [1.071, 4.885, 9.587], [0.834, 4.925, 13.863], [0.672, 4.716, 12.231], [4.187, 0.811, 6.096], [7.568, 8.087, 6.198], [6.368, 3.982, 8.275], [7.666, 4.291, 5.999], [5.833, 7.607, 16.874], [9.73, 7.758, 7.679], [4.611, 1.858, 13.955], [4.166, 2.169, 8.29], [7.36, 9.108, 12.071], [9.373, 4.705, 7.933], [5.428, 0.501, 13.908], [2.852, 8.485, 10.759], [3.626, 7.346, 11.557], [4.89, 8.663, 6.551], [9.868, 4.623, 14.493], [7.272, 7.23, 14.228], [6.933, 5.674, 10.024], [7.602, 7.808, 11.107], [6.639, 10.102, 10.983], [3.679, 10.112, 8.39], [10.27, 10.38, 7.407], [7.399, 0.023, 9.58], [9.988, 9.17, 8.42], [6.169, 7.696, 7.007], [6.127, 0.39, 8.572], [6.489, 7.199, 10.113], [4.056, 2.82, 11.107], [9.416, 6.224, 5.65], [9.2, 7.764, 6.144], [9.675, 3.375, 10.252], [2.899, 5.853, 11.414], [3.799, 7.588, 13.138], [8.892, 7.345, 13.93], [1.333, 9.041, 10.639], [8.571, 9.499, 9.098], [10.389, 3.931, 8.946], [5.047, 7.228, 10.811], [8.3, 1.317, 9.862], [7.059, 3.286, 10.865], [1.249, 0.024, 11.229], [6.577, 8.469, 13.384], [9.216, 4.729, 6.303], [3.746, 9.859, 6.77], [6.428, 7.874, 8.63], [5.076, 3.48, 6.141], [2.205, 9.547, 6.229], [0.645, 10.102, 6.073], [0.906, 2.618, 6.404], [0.977, 9.071, 9.041], [0.717, 1.18, 5.602], [4.741, 4.042, 10.309], [3.995, 2.358, 6.67], [5.842, 6.102, 6.709], [2.51, 2.918, 6.278], [4.596, 0.791, 9.053], [4.326, 1.295, 10.582], [0.59, 2.769, 8.024], [10.373, 3.712, 5.727], [0.369, 7.982, 11.418], [10.183, 8.895, 5.378], [0.656, 9.474, 14.012], [4.585, 2.879, 12.645], [4.597, 7.086, 15.967], [9.474, 4.733, 22.533], [5.896, 1.32, 18.599], [7.891, 4.594, 18.857], [0.798, 4.864, 16.963], [0.725, 0.598, 22.826], [5.974, 8.507, 23.923], [2.47, 3.26, 23.925], [5.974, 9.981, 22.534], [4.231, 0.775, 20.602], [9.342, 1.806, 20.136], [5.973, 2.008, 22.34], [0.736, 1.102, 20.763], [4.565, 8.695, 20.011], [4.222, 1.964, 24.298], [0.724, 1.969, 24.298], [9.961, 0.879, 18.502], [4.316, 10.36, 18.535], [9.474, 3.262, 23.925], [2.475, 9.983, 22.54], [9.435, 7.426, 20.242], [5.971, 3.259, 23.925], [10.082, 1.534, 15.077], [0.724, 7.217, 24.299], [9.477, 8.511, 23.927], [6.158, 7.498, 20.203], [2.474, 2.011, 22.34], [9.752, 3.606, 19.105], [4.223, 0.597, 22.825], [4.221, 5.845, 22.818], [0.671, 5.014, 18.882], [5.977, 7.257, 22.336], [4.308, 6.171, 20.606], [7.72, 1.964, 24.296], [0.869, 9.994, 18.267], [8.738, 9.772, 12.531], [2.556, 1.988, 20.314], [7.725, 7.214, 24.292], [0.723, 5.85, 22.822], [6.017, 2.288, 20.324], [0.72, 4.411, 24.352], [7.672, 0.847, 20.735], [2.495, 6.202, 18.765], [6.139, 6.734, 18.247], [4.222, 4.405, 24.346], [3.936, 4.726, 19.149], [0.602, 6.06, 20.7], [9.48, 2.013, 22.342], [2.474, 8.509, 23.925], [2.717, 8.949, 18.428], [4.165, 3.312, 20.56], [7.687, 5.975, 20.592], [7.768, 3.27, 20.337], [7.722, 4.406, 24.348], [2.097, 3.616, 19.198], [9.476, 9.983, 22.538], [7.816, 8.532, 20.073], [3.968, 3.978, 17.184], [5.973, 4.73, 22.533], [2.678, 7.694, 20.027], [5.868, 3.991, 18.92], [4.225, 7.212, 24.292], [2.472, 7.26, 22.338], [9.484, 7.263, 22.339], [0.596, 8.548, 19.797], [7.722, 5.845, 22.821], [7.185, 7.555, 15.888], [2.47, 4.733, 22.537], [7.723, 0.595, 22.825], [4.226, 9.654, 24.35], [7.722, 9.655, 24.351], [0.726, 9.659, 24.355], [5.519, 2.718, 17.096], [1.364, 6.364, 14.353], [6.624, 5.772, 14.029], [10.15, 9.068, 16.885], [7.475, 3.61, 17.002], [8.898, 2.239, 12.407], [9.361, 6.202, 18.546], [3.767, 9.522, 14.943], [2.464, 3.232, 11.135], [4.104, 5.433, 14.335], [5.378, 2.923, 15.005], [3.056, 1.42, 14.24], [10.081, 6.77, 16.041], [0.037, 10.305, 15.515], [1.674, 0.04, 16.383], [2.466, 0.938, 18.643], [1.905, 2.523, 16.472], [1.957, 3.819, 14.287], [10.031, 8.52, 12.909], [0.84, 1.599, 12.783], [8.105, 3.106, 14.56]]}, "run_times": ["melt and quench of 2 cells with the learned potential PET-MAD, 64 runs (164 atoms): 3,773 to 7,438 s each on 4 vCPUs (AMD EPYC).", "r²SCAN relaxation, 128 runs (164 atoms): 340 to 8,489 s each on 16 vCPUs (AMD EPYC, Intel Xeon).", "HSE06 single point, 4 runs (164 atoms): 819 to 1,460 s each on 16 vCPUs (AMD EPYC)."]}